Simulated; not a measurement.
{"formula": "La2CuSi2", "space_group": "C2/m", "property": "magnetic ground state among collinear orders", "method": {"name": "r²SCAN", "program": "dft", "known_error": "On metals with no moment on V to Ni or in an f shell in our tests, it told rightly whether a magnet has a net moment or is an antiferromagnet in 4 of 7, gave moments to 7 of 18 that have no magnetic order, and made weak magnets' moments several times too large. Its competing phases and elements may have used any of our builds. Put on one zero, their energies agreed within 0.13 meV per atom in nine of ten, but about one magnetic run in fifty ended in another state."}, "notes": ["The moments are spins alone, and a site's is that within a sphere whose radius is about 0.4 of its atom's shortest bond.", "A label such as La1 counts that element's sites, in the structure's order."], "caution": "Some of these results are doubtful; see the notes after them.", "values": {"magnetic_order": "antiferromagnetic", "kind_of_order_is_decided_in_this_method": true, "net_moment_μB_per_formula_unit": 0.0, "site_moments_μB": {"La1": [0.05, -0.05], "La2": [0.05, -0.05], "Cu": [0.01, -0.01], "Si2": [0.01, -0.01]}, "list_of_orders": [{"order": "the ground state's order (spins opposed in all of the La1–La1 pairs at 3.45 Å, all at 3.86 Å, all of the La2–La2 pairs at 4.25 Å, none at 4.28 Å and all at 4.35 Å)", "energy_meV_per_magnetic_atom": -11.6}, {"order": "spins opposed in all of the La1–La1 pairs at 3.45 Å, all at 3.86 Å, none of the La2–La2 pairs at 4.25 Å, none at 4.28 Å and none at 4.35 Å", "energy_meV_per_magnetic_atom": -8.2}, {"order": "spins opposed in all of the La1–La1 pairs at 3.45 Å and none at 3.86 Å", "energy_meV_per_magnetic_atom": -6.2}, {"order": "parallel spins", "energy_meV_per_magnetic_atom": 0}]}, "structure": {"cell": {"a": 11.263, "b": 4.281, "c": 10.833, "beta": 118.07}, "sites": [["La", "4i", 0.116, 0, 0.4136], ["La", "4i", 0.2867, 0, 0.8513], ["Cu", "4i", 0.451, 0, 0.187], ["Si", "4i", 0.0348, 0, 0.9111], ["Si", "4i", 0.4015, 0, 0.3843]], "relaxed_in": "r²SCAN", "starting_structure": "a calculated one from the Alexandria database"}, "ground_state": {"method": "r²SCAN", "program": "dft", "energy_above_hull_meV_per_atom": 25}, "notes_on_the_results": {"notes": ["By their coarse meshes of k-points, the list's energies can be several meV off.", "Spins are opposed in all of the La1–La1 pairs at 3.45 Å and in all at 3.86 Å. Each spin is spread over several atoms or lies between them. The spin density's absolute value adds up to 0.58 μB per formula unit, and the moments within atomic spheres, without their signs, to 0.12. The state that counts as parallel spins has a net moment of 0.67 μB per formula unit. DFT often gives a metal weak moments that the real one lacks, so this one's may not be real.", "This is the lowest state found from 16 collinear starts. The list's distances and energies, per La, are from rougher runs with fewer k-points, on the structure relaxed from parallel spins. With the two compared states relaxed and with the full k-points, this state lies 12.3 meV per La below parallel spins. The list leaves out the starts that lost their opposed spins, or that were compared only on other k-points, and some higher states."]}}